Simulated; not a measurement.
{"formula": "CsRbPuO3", "space_group": "C2/c", "property": "band gap", "method": {"name": "HSE06, without phonons or spin–orbit coupling", "program": "dft", "known_error": "We have no test on such magnets, and in our tests on four magnetic dioxides of actinides HSE06 missed the measured gap by 0.3 eV on average."}, "notes": ["The least direct gap is taken within one spin.", "Spin–orbit coupling, which is left out, splits a partly filled f shell, and may change this gap markedly.", "Coordinates of k are in the reciprocal axes of the conventional cell.", "The remaining notes are on the crystal's structure and ground state.", "A partly filled 5f shell has several states in r²SCAN, and a calculation can end in one that is up to 0.1 eV per atom above the lowest, with another gap and another ranking of the magnetic orders.", "r²SCAN puts the filled 5f levels of plutonium too high and the empty ones too low, so the real gap may be much wider than r²SCAN's, as it was by 1.5 to 2 eV in our tests of three dioxides.", "r²SCAN can choose the wrong magnetic order, or give one to a crystal that really has none."], "caution": "The crystal's structure or ground state is in some doubt; see the notes after the results.", "values": {"band_gap_eV": 2.91, "gap_type": "between opposite spins", "valence_top_at": "zone-boundary point k = (0, 1, 0)", "conduction_bottom_at": "Γ", "least_direct_gap_eV": 2.95, "least_direct_gap_at": "zone-boundary point k = (0.5, 0.5, 0)", "band_gap_with_spin_orbit_eV": null}, "structure": {"cell": {"a": 6.954, "b": 13.922, "c": 6.126, "beta": 101.19}, "sites": [["Cs", "4e", 0, 0.0905, 0.25], ["Rb", "4e", 0, 0.7261, 0.25], ["Pu", "4e", 0, 0.4421, 0.25], ["O", "4e", 0, 0.2943, 0.25], ["O", "8f", 0.1788, 0.461, 0.9859]], "relaxed_in": "r²SCAN", "starting_structure": "a calculated one from the Alexandria database"}, "ground_state": {"method": "r²SCAN", "program": "dft", "energy_above_hull_meV_per_atom": 67, "band_gap_eV": 1.08, "band_gap_with_spin_orbit_eV": 1.01, "magnetic_order": "ferromagnetic", "kind_of_order_is_decided_in_this_method": false}, "notes_on_the_results": {"notes": ["The valence top is in the majority spin, and the conduction bottom in the other.", "HSE06 with spin–orbit coupling isn't set up here for magnets. The change that the coupling makes in r²SCAN would leave a gap of 2.83 eV, but what it does to this partly filled shell there needn't hold in HSE06.", "The remaining notes are on the crystal's structure and ground state.", "The ground state's moments on plutonium are the spins alone, without the orbital moments that spin–orbit coupling brings. The real moments on plutonium, and their order, may be quite different, or they may vanish.", "The magnetic order is undecided, since the lowest states are too close to rank with confidence."]}, "run_times": {"this_property": ["HSE06 single point with band energies, 2 runs (12 atoms, 24 k-points, bands at 2 k-points, spin-polarised): 3.0 to 3.2 min each on 16 vCPUs (Intel Xeon).", "PBEsol+U single point, 2 runs (12 atoms, 12 k-points, spin-polarised): 17 to 24 s each on 4 vCPUs (Intel Xeon).", "PBEsol+U search for the lowest filling of the orbitals (12 atoms, 12 k-points, spin-polarised, light settings): 61 s on 4 vCPUs (Intel Xeon).", "Together these used 1.8 vCPU-hours."]}}